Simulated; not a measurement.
{"material": "amorphous SiO₂ on Si", "family": "amorphous insulators on silicon, germanium and other cubic channels", "design": {"channel": "Si", "host": "Si", "guest": "Si", "share": 0.5, "nitrogen": 0}, "what": "one periodic stack of amorphous SiO₂ and Si(001), with two interfaces", "formula": "O102Si131", "method": "A stack is periodic, with two abrupt interfaces on Si(001), and has no native oxide, interlayer, hydrogen or fixed charge. The insulator has just enough extra anions to take the electrons of the faces' cut bonds. The insulator was melted and quenched between the faces by the learned potential PET-MAD, with every mass set to 25 u, under restraints that keep the channel whole, its back bonds free of anions, the anions apart and the film unpolarised. Then r²SCAN relaxed it for up to about eight steps at one k-point, with the channel's inner planes held, and lined up the two sides by the potentials at their atoms. The insulator's edges are medians over 6 cells of the glass alone, which PET-MAD quenched and r²SCAN relaxed. They are from PBE0 with 1/ε∞ of exact exchange, in one snapshot of PET-MAD's zero-point and 300 K vibrations. The channel's edges are HSE06's at r²SCAN's lattice, with the valence edge raised as spin–orbit coupling raises r²SCAN's. The code is our DFT code, but for the channel's lattice and spin–orbit shift and the glass's ε∞, which are VASP's.", "check_against_measurements": {"summary": "This method failed its check, against internal photoemission from one group on 12 channels and photoemission from seven groups on silicon. Between channels, a change in the insulator's conduction edge over the channel's valence edge was 0.68 eV off (root mean square), where 0.5 was allowed and predicting no change gives 0.70. A change of insulator was 0.69 eV off for electrons, against 0.64, and 0.87 for holes, against 0.92. Without silica, both were about twice as far off as predicting no change. Against internal photoemission, the conduction edges of insulators other than silica lay 0.5 eV too low on silicon, on average, and 0.5 eV too high on germanium. Barriers for holes were 0.7 eV too high on average, and Al₂O₃'s and HfO₂'s on silicon 0.9 to 2.3 eV too high. Nine of the alloy channels weren't compared, SiGe among them. The channel's gap, which the barrier for electrons subtracts, is unchecked, as are the density, the permittivity and the bonds.", "properties": {}}, "caveats": ["The potential feels no long-range field, and it sets where the ions near the interface end up, and so the interface's dipole. Melting eight pairs again in r²SCAN moved their mean barriers by up to 0.7 eV, and the standard errors leave that out.", "A stack has a gap if r²SCAN gives it over 0.3 eV at its one k-point. The others are averaged in, and the mean is unsound if they are the majority.", "By our own rule, a cell is partly crystallised if its cations' strongest Bragg peak is over half a perfect crystal's. Glassy ones have 0.15 to 0.4 of it, and some lie between.", "The hybrid's gaps of these glasses can miss those of real films by about 2 eV either way. Silica's is 9.9 eV against a measured 8.9 (Afanas'ev and Stesmans, 2000)."], "against_photoemission": "In this design's mean, the insulator's conduction edge over the channel's valence edge is within 0.1 eV of the median of 3 series of measurements (whose values span 0.2 eV), and the barrier for holes is 1.02 eV above the median of 5 series of measurements (whose values span 0.5 eV).", "this_stack": {"electron_barrier_ev": 3.186, "hole_barrier_ev": null, "r2scan_gap_at_one_k_point_ev": 1.24}, "mean_of_all_stacks": {"electron_barrier_ev": 3.196, "hole_barrier_ev": null, "percent_with_a_gap": 100.0}, "partly_crystallised": false, "strongest_bragg_peak_of_the_cations": 0.163, "mean_atom_of_the_channel_faces": {"bonds_to_insulator_anions": 2.0, "bonds_to_insulator_cations": 0.0, "bonds_along_the_face": 0.0, "share_with_under_four_bonds": 0.0}, "largest_force_left_ev_angstrom": 0.041, "quench_ps": 13.8, "structure_from_learned_potential": {"lattice_angstrom": [[10.88, 0.0, 0.0], [0.0, 10.88, 0.0], [0.0, 0.0, 32.228]], "sites_fractional": [["Si", 0.9861, 0.9788, 0.4142], ["Si", 0.2808, 0.2406, 0.4271], ["Si", 0.9788, 0.4602, 0.4251], ["Si", 0.2656, 0.7759, 0.4184], ["Si", 0.4734, 0.9743, 0.4142], ["Si", 0.7779, 0.2509, 0.4208], ["Si", 0.4734, 0.4644, 0.4356], ["Si", 0.7808, 0.7709, 0.4192], ["Si", 0.1307, 0.3591, 0.3855], ["Si", 0.3746, 0.1217, 0.3753], ["Si", 0.1282, 0.8725, 0.374], ["Si", 0.3755, 0.6132, 0.3869], ["Si", 0.6226, 0.3703, 0.3872], ["Si", 0.8797, 0.123, 0.3748], ["Si", 0.6273, 0.8669, 0.3787], ["Si", 0.8797, 0.6132, 0.3823], ["Si", 0.0064, 0.2516, 0.3371], ["Si", 0.248, 0.0016, 0.3344], ["Si", 0.9974, 0.7421, 0.3373], ["Si", 0.248, 0.4955, 0.3415], ["Si", 0.5042, 0.2529, 0.3385], ["Si", 0.7464, 0.9983, 0.3365], ["Si", 0.4968, 0.7397, 0.3395], ["Si", 0.7446, 0.4967, 0.3406], ["Si", 0.125, 0.125, 0.2954], ["Si", 0.375, 0.375, 0.2954], ["Si", 0.125, 0.625, 0.2954], ["Si", 0.375, 0.875, 0.2954], ["Si", 0.625, 0.125, 0.2954], ["Si", 0.875, 0.375, 0.2954], ["Si", 0.625, 0.625, 0.2954], ["Si", 0.875, 0.875, 0.2954], ["Si", 0.0, 0.0, 0.2532], ["Si", 0.25, 0.25, 0.2532], ["Si", 0.0, 0.5, 0.2532], ["Si", 0.25, 0.75, 0.2532], ["Si", 0.5, 0.0, 0.2532], ["Si", 0.75, 0.25, 0.2532], ["Si", 0.5, 0.5, 0.2532], ["Si", 0.75, 0.75, 0.2532], ["Si", 0.125, 0.375, 0.211], ["Si", 0.375, 0.125, 0.211], ["Si", 0.125, 0.875, 0.211], ["Si", 0.375, 0.625, 0.211], ["Si", 0.625, 0.375, 0.211], ["Si", 0.875, 0.125, 0.211], ["Si", 0.625, 0.875, 0.211], ["Si", 0.875, 0.625, 0.211], ["Si", 0.0, 0.25, 0.1688], ["Si", 0.25, 0.0, 0.1688], ["Si", 0.0, 0.75, 0.1688], ["Si", 0.25, 0.5, 0.1688], ["Si", 0.5, 0.25, 0.1688], ["Si", 0.75, 0.0, 0.1688], ["Si", 0.5, 0.75, 0.1688], ["Si", 0.75, 0.5, 0.1688], ["Si", 0.125, 0.125, 0.1266], ["Si", 0.375, 0.375, 0.1266], ["Si", 0.125, 0.625, 0.1266], ["Si", 0.375, 0.875, 0.1266], ["Si", 0.625, 0.125, 0.1266], ["Si", 0.875, 0.375, 0.1266], ["Si", 0.625, 0.625, 0.1266], ["Si", 0.875, 0.875, 0.1266], ["Si", 0.9983, 0.0022, 0.0865], ["Si", 0.2609, 0.2508, 0.0831], ["Si", 0.0026, 0.4927, 0.0842], ["Si", 0.2534, 0.7455, 0.0873], ["Si", 0.5087, 0.9987, 0.084], ["Si", 0.7584, 0.2474, 0.0811], ["Si", 0.4983, 0.5009, 0.0815], ["Si", 0.7473, 0.7476, 0.0862], ["Si", 0.1352, 0.3752, 0.0404], ["Si", 0.4003, 0.1336, 0.0405], ["Si", 0.1304, 0.8765, 0.05], ["Si", 0.3634, 0.6282, 0.0399], ["Si", 0.639, 0.3848, 0.0402], ["Si", 0.8897, 0.1163, 0.0374], ["Si", 0.6266, 0.8657, 0.0414], ["Si", 0.8744, 0.6252, 0.046], ["Si", 0.0659, 0.203, 0.0013], ["Si", 0.2626, 0.9968, 0.0115], ["Si", 0.0048, 0.7522, 0.0099], ["Si", 0.2052, 0.544, 0.996], ["Si", 0.5255, 0.2667, 0.9941], ["Si", 0.7933, 0.9478, 0.0022], ["Si", 0.4562, 0.7829, 0.0004], ["Si", 0.7591, 0.5175, 0.9965], ["O", 0.3482, 0.2754, 0.7766], ["Si", 0.3588, 0.6632, 0.5913], ["Si", 0.2649, 0.7178, 0.8558], ["Si", 0.5249, 0.5909, 0.526], ["O", 0.4483, 0.4229, 0.9], ["O", 0.2463, 0.7903, 0.7307], ["O", 0.71, 0.9907, 0.9631], ["Si", 0.176, 0.9031, 0.7542], ["Si", 0.0654, 0.2553, 0.5585], ["O", 0.3006, 0.8088, 0.8943], ["O", 0.3414, 0.1906, 0.6465], ["O", 0.9287, 0.1789, 0.7209], ["O", 0.582, 0.1838, 0.5158], ["O", 0.1498, 0.6399, 0.5254], ["Si", 0.6157, 0.6822, 0.9273], ["Si", 0.7415, 0.7478, 0.6937], ["Si", 0.5661, 0.1914, 0.5652], ["O", 0.8267, 0.2099, 0.9375], ["O", 0.6743, 0.0707, 0.8916], ["Si", 0.2378, 0.8547, 0.6304], ["O", 0.7255, 0.6016, 0.6976], ["O", 0.2479, 0.1467, 0.4658], ["Si", 0.8299, 0.3888, 0.8632], ["O", 0.955, 0.7416, 0.5967], ["O", 0.1785, 0.2471, 0.5903], ["O", 0.2537, 0.4965, 0.9502], ["O", 0.8834, 0.8771, 0.4268], ["O", 0.5319, 0.8448, 0.78], ["Si", 0.5325, 0.5356, 0.7716], ["Si", 0.2749, 0.6476, 0.7424], ["O", 0.0419, 0.2742, 0.9574], ["Si", 0.0656, 0.6955, 0.7992], ["O", 0.4968, 0.9815, 0.6385], ["Si", 0.3886, 0.071, 0.6201], ["O", 0.7081, 0.3133, 0.8792], ["Si", 0.6592, 0.4699, 0.6932], ["Si", 0.2719, 0.1864, 0.8864], ["O", 0.3518, 0.8157, 0.6615], ["O", 0.1182, 0.1605, 0.8009], ["O", 0.1785, 0.7454, 0.458], ["O", 0.3798, 0.2027, 0.8508], ["O", 0.8065, 0.1814, 0.6526], ["O", 0.7889, 0.5186, 0.8435], ["O", 0.6205, 0.8008, 0.6693], ["Si", 0.4624, 0.5286, 0.865], ["O", 0.0693, 0.8367, 0.7819], ["O", 0.4895, 0.953, 0.9241], ["Si", 0.63, 0.4337, 0.598], ["O", 0.8734, 0.3573, 0.4377], ["O", 0.6746, 0.9525, 0.501], ["O", 0.326, 0.586, 0.8647], ["O", 0.7671, 0.3749, 0.6003], ["O", 0.35, 0.8887, 0.9894], ["Si", 0.0487, 0.5281, 0.5179], ["O", 0.9938, 0.8086, 0.5172], ["Si", 0.3573, 0.3942, 0.9384], ["O", 0.7423, 0.8179, 0.7382], ["O", 0.7043, 0.593, 0.9556], ["Si", 0.2006, 0.5297, 0.6579], ["O", 0.4149, 0.6192, 0.7584], ["O", 0.1632, 0.0921, 0.9887], ["Si", 0.0703, 0.1423, 0.7096], ["O", 0.0415, 0.032, 0.4569], ["O", 0.6983, 0.1477, 0.5838], ["O", 0.4985, 0.4818, 0.8185], ["Si", 0.6949, 0.2043, 0.9139], ["O", 0.104, 0.8382, 0.6509], ["O", 0.1356, 0.2391, 0.8752], ["O", 0.5669, 0.6197, 0.8847], ["O", 0.517, 0.5145, 0.4817], ["O", 0.3028, 0.5621, 0.6227], ["O", 0.5358, 0.3275, 0.5825], ["Si", 0.633, 0.1189, 0.7742], ["O", 0.6894, 0.1569, 0.7294], ["O", 0.4321, 0.3796, 0.9815], ["O", 0.9276, 0.639, 0.7945], ["O", 0.3048, 0.2597, 0.9283], ["O", 0.9206, 0.5834, 0.5363], ["O", 0.3743, 0.3512, 0.4431], ["Si", 0.6849, 0.8048, 0.5069], ["O", 0.0687, 0.6022, 0.6523], ["O", 0.2593, 0.5624, 0.702], ["O", 0.6807, 0.8107, 0.9124], ["O", 0.5896, 0.2248, 0.9497], ["Si", 0.1997, 0.2677, 0.7753], ["O", 0.4865, 0.7343, 0.6058], ["O", 0.6705, 0.5922, 0.7788], ["O", 0.7111, 0.0028, 0.7914], ["Si", 0.375, 0.9379, 0.8919], ["O", 0.0982, 0.1564, 0.6605], ["O", 0.5008, 0.7162, 0.9575], ["O", 0.2525, 0.769, 0.5887], ["Si", 0.406, 0.8984, 0.8014], ["O", 0.9031, 0.8485, 0.9873], ["Si", 0.9121, 0.3307, 0.9441], ["Si", 0.4465, 0.2038, 0.8055], ["Si", 0.6813, 0.8573, 0.7825], ["Si", 0.1479, 0.0595, 0.4906], ["O", 0.557, 0.4505, 0.7301], ["Si", 0.1364, 0.7822, 0.5047], ["Si", 0.2016, 0.2456, 0.6396], ["O", 0.4848, 0.0765, 0.7786], ["O", 0.1805, 0.3838, 0.6558], ["Si", 0.6329, 0.0855, 0.483], ["O", 0.263, 0.9924, 0.6144], ["O", 0.7417, 0.1569, 0.4586], ["O", 0.3324, 0.7714, 0.8151], ["O", 0.2888, 0.9685, 0.7792], ["O", 0.8588, 0.415, 0.981], ["O", 0.7735, 0.7791, 0.5459], ["O", 0.3738, 0.8736, 0.432], ["Si", 0.0659, 0.2699, 0.8321], ["O", 0.4394, 0.9552, 0.8469], ["O", 0.1949, 0.9249, 0.5089], ["Si", 0.9983, 0.7332, 0.6443], ["O", 0.0713, 0.3935, 0.5381], ["O", 0.9201, 0.2998, 0.8353], ["O", 0.1389, 0.3761, 0.8048], ["O", 0.1182, 0.7015, 0.8472], ["O", 0.5986, 0.4699, 0.6462], ["O", 0.1592, 0.2499, 0.7283], ["O", 0.7655, 0.3664, 0.7], ["O", 0.0369, 0.5112, 0.468], ["Si", 0.8061, 0.2307, 0.6051], ["Si", 0.7841, 0.6299, 0.8093], ["O", 0.3912, 0.5953, 0.548], ["O", 0.2721, 0.0432, 0.899], ["O", 0.4468, 0.1104, 0.5761], ["O", 0.1102, 0.0062, 0.7252], ["O", 0.5572, 0.7336, 0.5155], ["O", 0.0873, 0.1472, 0.5251], ["O", 0.8772, 0.7648, 0.6723], ["O", 0.7361, 0.7351, 0.4657], ["O", 0.9162, 0.4163, 0.9035], ["Si", 0.4947, 0.832, 0.6448], ["Si", 0.7977, 0.2207, 0.7011], ["O", 0.7437, 0.7729, 0.8191], ["Si", 0.911, 0.7274, 0.5497], ["O", 0.5953, 0.2411, 0.8031], ["O", 0.937, 0.2228, 0.5817], ["O", 0.1638, 0.6113, 0.7739], ["Si", 0.6386, 0.9525, 0.9209], ["O", 0.5196, 0.0587, 0.4525], ["O", 0.0983, 0.6505, 0.9863], ["O", 0.6209, 0.5359, 0.5608]]}, "structure_after_r2scan": {"lattice_angstrom": [[10.88, 0.0, 0.0], [0.0, 10.88, 0.0], [0.0, 0.0, 32.228]], "sites_fractional": [["Si", 0.9816, 0.9829, 0.4133], ["Si", 0.2773, 0.2449, 0.4253], ["Si", 0.976, 0.4632, 0.4241], ["Si", 0.2621, 0.781, 0.4176], ["Si", 0.4703, 0.9766, 0.4127], ["Si", 0.7752, 0.2554, 0.4208], ["Si", 0.4682, 0.4681, 0.4338], ["Si", 0.7778, 0.775, 0.4187], ["Si", 0.1275, 0.3613, 0.385], ["Si", 0.372, 0.1243, 0.3743], ["Si", 0.1251, 0.8766, 0.3737], ["Si", 0.3711, 0.6161, 0.3868], ["Si", 0.6198, 0.3732, 0.3874], ["Si", 0.8748, 0.1263, 0.3746], ["Si", 0.6249, 0.8687, 0.3782], ["Si", 0.8767, 0.6159, 0.3824], ["Si", 0.005, 0.2513, 0.3367], ["Si", 0.2475, 0.0019, 0.3338], ["Si", 0.9967, 0.7429, 0.3371], ["Si", 0.2471, 0.4957, 0.3408], ["Si", 0.5043, 0.2537, 0.3381], ["Si", 0.7456, 0.9982, 0.3361], ["Si", 0.4954, 0.7401, 0.3392], ["Si", 0.7441, 0.497, 0.3402], ["Si", 0.125, 0.125, 0.2954], ["Si", 0.375, 0.375, 0.2954], ["Si", 0.125, 0.625, 0.2954], ["Si", 0.375, 0.875, 0.2954], ["Si", 0.625, 0.125, 0.2954], ["Si", 0.875, 0.375, 0.2954], ["Si", 0.625, 0.625, 0.2954], ["Si", 0.875, 0.875, 0.2954], ["Si", 0.0, 0.0, 0.2532], ["Si", 0.25, 0.25, 0.2532], ["Si", 0.0, 0.5, 0.2532], ["Si", 0.25, 0.75, 0.2532], ["Si", 0.5, 0.0, 0.2532], ["Si", 0.75, 0.25, 0.2532], ["Si", 0.5, 0.5, 0.2532], ["Si", 0.75, 0.75, 0.2532], ["Si", 0.125, 0.375, 0.211], ["Si", 0.375, 0.125, 0.211], ["Si", 0.125, 0.875, 0.211], ["Si", 0.375, 0.625, 0.211], ["Si", 0.625, 0.375, 0.211], ["Si", 0.875, 0.125, 0.211], ["Si", 0.625, 0.875, 0.211], ["Si", 0.875, 0.625, 0.211], ["Si", 0.0, 0.25, 0.1688], ["Si", 0.25, 0.0, 0.1688], ["Si", 0.0, 0.75, 0.1688], ["Si", 0.25, 0.5, 0.1688], ["Si", 0.5, 0.25, 0.1688], ["Si", 0.75, 0.0, 0.1688], ["Si", 0.5, 0.75, 0.1688], ["Si", 0.75, 0.5, 0.1688], ["Si", 0.125, 0.125, 0.1266], ["Si", 0.375, 0.375, 0.1266], ["Si", 0.125, 0.625, 0.1266], ["Si", 0.375, 0.875, 0.1266], ["Si", 0.625, 0.125, 0.1266], ["Si", 0.875, 0.375, 0.1266], ["Si", 0.625, 0.625, 0.1266], ["Si", 0.875, 0.875, 0.1266], ["Si", 0.9964, 0.004, 0.0865], ["Si", 0.2585, 0.2545, 0.0826], ["Si", 1.0, 0.4942, 0.084], ["Si", 0.2506, 0.7481, 0.0871], ["Si", 0.506, 0.0016, 0.0838], ["Si", 0.7567, 0.2496, 0.0807], ["Si", 0.4967, 0.502, 0.0812], ["Si", 0.7437, 0.7504, 0.0862], ["Si", 0.131, 0.3779, 0.0392], ["Si", 0.3969, 0.1366, 0.0402], ["Si", 0.1272, 0.8791, 0.0497], ["Si", 0.3602, 0.6301, 0.0397], ["Si", 0.6366, 0.3869, 0.0387], ["Si", 0.8868, 0.1184, 0.037], ["Si", 0.6224, 0.868, 0.0412], ["Si", 0.871, 0.6286, 0.0464], ["Si", 0.0611, 0.2053, 0.0002], ["Si", 0.2587, 0.0004, 0.0113], ["Si", 0.9996, 0.7565, 0.01], ["Si", 0.1995, 0.5499, 0.9962], ["Si", 0.5169, 0.2707, 0.9935], ["Si", 0.7885, 0.9508, 0.0024], ["Si", 0.451, 0.7864, 0.0003], ["Si", 0.7569, 0.5233, 0.9962], ["O", 0.3366, 0.2845, 0.7729], ["Si", 0.3506, 0.6731, 0.5894], ["Si", 0.2597, 0.7292, 0.8544], ["Si", 0.5151, 0.5976, 0.5241], ["O", 0.4422, 0.4341, 0.9], ["O", 0.2403, 0.8005, 0.7298], ["O", 0.7055, 0.9971, 0.963], ["Si", 0.1684, 0.9138, 0.7526], ["Si", 0.0612, 0.2663, 0.5566], ["O", 0.2956, 0.8208, 0.8924], ["O", 0.3358, 0.1997, 0.6454], ["O", 0.9189, 0.1831, 0.7174], ["O", 0.568, 0.1905, 0.5136], ["O", 0.1403, 0.6514, 0.5248], ["Si", 0.6106, 0.6892, 0.9273], ["Si", 0.7342, 0.7535, 0.6924], ["Si", 0.5594, 0.1978, 0.5631], ["O", 0.8132, 0.2221, 0.9383], ["O", 0.6703, 0.0773, 0.8913], ["Si", 0.2299, 0.8625, 0.6293], ["O", 0.7191, 0.6073, 0.697], ["O", 0.2432, 0.1522, 0.4643], ["Si", 0.8206, 0.3956, 0.8619], ["O", 0.9472, 0.7498, 0.5947], ["O", 0.1757, 0.2556, 0.588], ["O", 0.2478, 0.5071, 0.9497], ["O", 0.8815, 0.8798, 0.4272], ["O", 0.5232, 0.8545, 0.7774], ["Si", 0.5243, 0.544, 0.771], ["Si", 0.2661, 0.6569, 0.7411], ["O", 0.0341, 0.2733, 0.9556], ["Si", 0.0575, 0.7075, 0.7982], ["O", 0.4888, 0.989, 0.6402], ["Si", 0.3832, 0.0783, 0.6201], ["O", 0.699, 0.3194, 0.8776], ["Si", 0.6512, 0.4767, 0.6922], ["Si", 0.2624, 0.197, 0.8835], ["O", 0.343, 0.8211, 0.6604], ["O", 0.1042, 0.171, 0.7967], ["O", 0.1729, 0.7554, 0.4574], ["O", 0.3692, 0.2151, 0.8472], ["O", 0.7956, 0.19, 0.6495], ["O", 0.7814, 0.5271, 0.8425], ["O", 0.6111, 0.8035, 0.6684], ["Si", 0.4572, 0.5384, 0.8648], ["O", 0.0604, 0.8477, 0.7797], ["O", 0.4845, 0.9617, 0.9227], ["Si", 0.6203, 0.4408, 0.5969], ["O", 0.8725, 0.3599, 0.438], ["O", 0.6645, 0.9601, 0.5012], ["O", 0.3215, 0.5978, 0.863], ["O", 0.7586, 0.3848, 0.5986], ["O", 0.3462, 0.8926, 0.9887], ["Si", 0.0418, 0.5383, 0.5163], ["O", 0.9835, 0.8179, 0.5153], ["Si", 0.3488, 0.4033, 0.9377], ["O", 0.735, 0.8249, 0.7367], ["O", 0.6986, 0.5984, 0.9553], ["Si", 0.1934, 0.539, 0.6561], ["O", 0.4053, 0.6252, 0.7574], ["O", 0.1596, 0.0952, 0.9877], ["Si", 0.0618, 0.1514, 0.7066], ["O", 0.0342, 0.0404, 0.456], ["O", 0.6958, 0.158, 0.5793], ["O", 0.4916, 0.4903, 0.8179], ["Si", 0.6849, 0.2121, 0.9133], ["O", 0.0954, 0.8462, 0.6495], ["O", 0.1247, 0.244, 0.8714], ["O", 0.563, 0.6288, 0.8838], ["O", 0.5091, 0.5196, 0.4806], ["O", 0.297, 0.5727, 0.6216], ["O", 0.5282, 0.3321, 0.5819], ["Si", 0.6217, 0.1274, 0.7708], ["O", 0.6788, 0.1617, 0.7258], ["O", 0.4205, 0.3808, 0.9809], ["O", 0.9189, 0.6521, 0.7945], ["O", 0.2922, 0.273, 0.9247], ["O", 0.9118, 0.592, 0.5339], ["O", 0.3699, 0.3549, 0.4423], ["Si", 0.6756, 0.8121, 0.5059], ["O", 0.0611, 0.6101, 0.65], ["O", 0.249, 0.572, 0.7007], ["O", 0.6756, 0.8178, 0.9123], ["O", 0.5754, 0.2298, 0.9477], ["Si", 0.1877, 0.2787, 0.7721], ["O", 0.4776, 0.7455, 0.604], ["O", 0.6616, 0.6024, 0.7783], ["O", 0.7007, 0.0129, 0.7888], ["Si", 0.3714, 0.9491, 0.8902], ["O", 0.0918, 0.1657, 0.6577], ["O", 0.494, 0.7226, 0.9564], ["O", 0.2436, 0.7783, 0.5874], ["Si", 0.3989, 0.91, 0.7996], ["O", 0.8972, 0.8512, 0.9869], ["Si", 0.9066, 0.3369, 0.9434], ["Si", 0.4353, 0.2142, 0.8021], ["Si", 0.6726, 0.8667, 0.7805], ["Si", 0.1412, 0.0687, 0.4891], ["O", 0.5502, 0.4589, 0.7296], ["Si", 0.1272, 0.7928, 0.5034], ["Si", 0.1965, 0.2548, 0.6374], ["O", 0.4736, 0.0852, 0.7756], ["O", 0.1748, 0.393, 0.6536], ["Si", 0.6261, 0.0924, 0.4817], ["O", 0.2572, 0.0006, 0.6143], ["O", 0.7387, 0.1634, 0.4594], ["O", 0.3255, 0.783, 0.8133], ["O", 0.2793, 0.9794, 0.7783], ["O", 0.8626, 0.4285, 0.9795], ["O", 0.7634, 0.7858, 0.5452], ["O", 0.3708, 0.8778, 0.4318], ["Si", 0.0541, 0.2785, 0.8289], ["O", 0.4355, 0.9659, 0.8449], ["O", 0.1857, 0.9347, 0.5087], ["Si", 0.9902, 0.7409, 0.6421], ["O", 0.0661, 0.4055, 0.5378], ["O", 0.9086, 0.3091, 0.832], ["O", 0.1283, 0.3858, 0.8023], ["O", 0.1127, 0.7136, 0.8456], ["O", 0.59, 0.4761, 0.6454], ["O", 0.1467, 0.2627, 0.7251], ["O", 0.7566, 0.3722, 0.6987], ["O", 0.0343, 0.5179, 0.4667], ["Si", 0.8001, 0.2412, 0.6021], ["Si", 0.7752, 0.6401, 0.809], ["O", 0.3812, 0.6044, 0.5463], ["O", 0.2681, 0.0543, 0.8962], ["O", 0.4448, 0.1129, 0.5762], ["O", 0.1056, 0.0168, 0.7228], ["O", 0.548, 0.7403, 0.5142], ["O", 0.0808, 0.1592, 0.523], ["O", 0.869, 0.7705, 0.6705], ["O", 0.7294, 0.7426, 0.4652], ["O", 0.9098, 0.4185, 0.9015], ["Si", 0.4862, 0.8386, 0.6441], ["Si", 0.7879, 0.2265, 0.698], ["O", 0.7335, 0.7837, 0.8178], ["Si", 0.9017, 0.7356, 0.5476], ["O", 0.5842, 0.2513, 0.7989], ["O", 0.9335, 0.2356, 0.5807], ["O", 0.1534, 0.6226, 0.7722], ["Si", 0.6343, 0.9598, 0.9209], ["O", 0.5171, 0.0648, 0.4499], ["O", 0.0927, 0.6557, 0.9859], ["O", 0.6084, 0.543, 0.56]]}, "definitions": "The barrier for holes is the channel's valence edge less the insulator's, and that for electrons is the insulator's conduction edge less the channel's. By our own rule, the glass's valence edge passes over one filled level for every 20 anions, which in oxides usually puts it 0.2 to 0.7 eV under the highest, and with nitrogen can put it further. Its conduction edge passes over up to as many empty levels that are spread over fewer than ten atoms.", "notes_on_the_results": {"why_null": "The main method's barriers for holes are left null, as their mean misses the measurements on this pair by over 1 eV. So are any other method's that miss by as much, and any estimate that is made from them."}, "run_times": ["r²SCAN and HSE06 on the channel's crystal in our DFT code (8 atoms): 26 s on 16 vCPUs (Intel Xeon).", "melt, quench and vibrations of the glass with PET-MAD, 6 runs (117 atoms): 2,438 to 2,602 s each on 4 vCPUs (AMD EPYC).", "r²SCAN relaxation of the glass in our DFT code, 6 runs (117 atoms): 114 to 294 s each on 16 vCPUs (AMD EPYC, Intel Xeon).", "levels of the glass in our DFT code, once with HSE06 and twice with dielectric-dependent PBE0, 6 runs (117 atoms): 205 to 374 s each on 16 vCPUs (AMD EPYC, Intel Xeon).", "melt and quench of the insulator on the channel with PET-MAD, 10 runs (233 atoms): 681 to 1,278 s each on 16 vCPUs (AMD EPYC, Intel Xeon).", "r²SCAN relaxation of the stack in our DFT code, 10 runs (233 atoms): 61 to 306 s each on 16 vCPUs (AMD EPYC, Intel Xeon)."]}